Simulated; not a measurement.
{"about": "The threshold displacement energy is the least kinetic energy that one atom of a crystal has to be given for a defect to be left behind. It decides which ions and electrons damage the crystal in plasma etching, ion implantation and electron microscopy, and it depends strongly on the direction of the kick.", "case": "O, bonded to 2 Si, in Si2N2O (sinoite structure), kicked in one direction (about 3° off the line of one of its bonds, away from that neighbour, 29° from pointing at a bonded neighbour)", "series": ["Displacing O, bonded to 2 Si, in Si2N2O (sinoite structure), as the kick's direction (indexed in axes of about 8.9, 5.5 and 4.8 Å) changes", "Displacing an atom Z, bonded to 2 A, in crystals A2X2Z of the sinoite structure, with the kick's direction fixed (about 3° off the line of one of its bonds, away from that neighbour, 29° from pointing at a bonded neighbour), as the crystal changes"], "method": "Born–Oppenheimer molecular dynamics in r²SCAN, in VASP (plane waves to 400 eV, the PAW files Si_GW, N_GW_new, O_GW_new, the Γ point alone, no spin, and Gaussian smearing of 0.1 eV), in a cell of 200 atoms at the lattice constants of r²SCAN. One atom of the relaxed crystal is given the kick, and our own velocity Verlet integrator moves the atoms on VASP's forces. Friction on the half of the atoms that lie farthest from the kick stands in for the rest of the crystal. A trajectory ends once every atom is back on a site of its own element, though not necessarily its first one, or once the damage has stopped changing. What is left is then relaxed, and counts as damage if an atom is still out of place and the cell lies over 0.5 eV above the perfect one. The kick is raised in strides of 20%, or more while no atom gets far, and the first stride that leaves damage is halved. Where an atom first went over 1.8 bonds and came back, at under two thirds of the threshold, the kicks 9.5% on either side are tried too.", "limits": "The nuclei are classical and start at rest, with no thermal or zero-point motion, which would blur the threshold. The electrons stay in their lowest state without spin, so excited states and doping play no part. The cell as a whole is neutral, though a vacancy and an interstitial in it can take opposite charges. Damage counts as lasting if it's still there at the end, however small the barrier to its healing, so much of it may not survive at room temperature. A stronger kick doesn't always leave more damage, and a narrow window of damage can be missed between the kicks that were tried, or below them.", "tests_of_the_method": "The cell's size, the friction and the rules for ending a trajectory were tested without DFT, on 180 thresholds in eight classical models of Si, diamond, SiC, GaN, CdTe, quartz and MgO, against longer runs in cells of about 4,000 atoms with no friction, and with the damage relaxed in both. Of the thresholds for any damage, 60% were the same and 86% within 20%, but 8% differed by over a factor of 1.5, and those for a vacancy and an interstitial did about as well. In the same models a search in steps of 9.5% found a lower window of damage in a tenth of the cases, a median 30% lower. The PAW files' errors at short range are from two free atoms' energy in r²SCAN, in VASP at 400 eV, less that with all electrons, in PySCF. Of 24 relaxed vacancy–interstitial pairs that were drawn at random (in Al2O3, AlN, GaAs, Ge, MgO, Si3N4, SiC, SiGe, SiO2), and run for 0.5 ps at about 250 K, 24 lasted. ", "lab_check": "In oxides this method missed its check against measurements. It sets r²SCAN's least threshold for a vacancy and an interstitial, over 10 to 16 directions, against one study's least threshold for each atom, as measured by irradiation with electrons: Al in Al2O3, 16.4 against 18 eV (−9%, Radiation Effects 74, 181 (1983)); O in Al2O3, 21.6 against 76 eV (−72%, Radiation Effects 74, 181 (1983)); O in MgO, 19.7 against 49 eV (−60%, J. Chem. Phys. 90, 807 (1989)). Other measurements for O in Al2O3 run from 40 to 90 eV. The median error is 60%, against a pass mark of 25%. Of the 3 pairs whose measured values differ by a factor of 1.5 or more, 3 are in the right order, against a mark of 80%, and the error in their log ratios is 81% of those ratios' size, against a mark of 50%. That is 3 of the 6 atoms that were planned, and the rest were left out for their cost and their little use in chips. Our damage may be among any element and has to last only a picosecond or less, whereas a measurement is put down to one element, and sees only defects that last far longer. The cause of the miss isn't known. These lowest pairs were each run for 0.5 ps at about 280 K and at 890 K. That of O in Al2O3 healed in one of its two runs, but the next lowest, at 23.7 eV, lasted, as did the other two.", "crystal_in_r²SCAN": {"name": "Si2N2O (sinoite structure)", "axes_in_which_directions_are_indexed_Å": {"a": [8.882, 0.0, 0.0], "b": [0.0, 5.493, 0.0], "c": [0.0, 0.0, 4.853]}, "volume_per_atom_Å³": 11.84, "masses_Da": {"Si": 28.08, "N": 14.01, "O": 16.0}, "shortest_distance_between_the_supercell's_images_Å": 14.3, "the_struck_atom's_bonds_Å": {"Si": [1.63, 1.63]}, "the_struck_atom's_Bader_charge": -1.63, "mean_Bader_charges": {"Si": 3.12, "N": -2.3, "O": -1.63}}, "direction": {"name": "about 3° off the line of one of its bonds, away from that neighbour, 29° from pointing at a bonded neighbour", "unit_vector": [0.974, -0.169, -0.152], "atoms_near_its_line": [{"element": "Si", "ahead_Å": 1.43, "aside_Å": 0.78}, {"element": "N", "ahead_Å": 2.67, "aside_Å": 0.45}]}, "threshold_displacement_energy_in_r²SCAN": {"for_any_lasting_damage": {"eV": 19.7, "between_eV": [18.8, 20.6]}, "for_a_vacancy_and_an_interstitial": {"eV": 19.7, "between_eV": [18.8, 20.6]}, "about": "Each is the middle of the two kicks that it lies between. The second needs an empty site: one that is left over when as many sites as possible are each given an atom of their own, within 0.8 of their shortest bond, or 0.65 for an atom of another element that has a nearer site. In this open network, an atom with up to four neighbours also fills its first site while it keeps half of them, and has no bond to its own element. And a left-over site with up to four neighbours counts as empty only if the changes in all the atoms' coordination numbers, taken without sign and with 2 more for each bond between anions, add up to more than its own number of neighbours. Otherwise the network is taken to have only switched bonds. The second is usually sought up to three times the first, or 153 eV. The first also counts switched bonds and swapped atoms, if they cost over 0.5 eV. Either counts damage among any of the crystal's elements, and not only the struck one."}, "kicks_tried_in_r²SCAN": [{"kick_eV": 11.9, "outcome": "no damage: the crystal healed", "farthest_move_of_the_struck_atom_Å": 1.28, "most_kinetic_energy_of_another_atom_eV": 4.0, "fs": 143, "steps": 72, "drift_in_energy_as_percent_of_the_kick": 2.3}, {"kick_eV": 14.3, "outcome": "no damage: the crystal healed", "farthest_move_of_the_struck_atom_Å": 1.5, "most_kinetic_energy_of_another_atom_eV": 4.7, "fs": 152, "steps": 77, "drift_in_energy_as_percent_of_the_kick": 1.8}, {"kick_eV": 17.2, "outcome": "no damage: the crystal healed", "farthest_move_of_the_struck_atom_Å": 1.82, "most_kinetic_energy_of_another_atom_eV": 5.7, "fs": 146, "steps": 77, "drift_in_energy_as_percent_of_the_kick": 1.4}, {"kick_eV": 18.8, "outcome": "no damage: the crystal healed", "farthest_move_of_the_struck_atom_Å": 2.13, "most_kinetic_energy_of_another_atom_eV": 6.2, "fs": 121, "steps": 60, "drift_in_energy_as_percent_of_the_kick": 0.5}, {"kick_eV": 20.6, "outcome": "damage (empty sites: 1 O; atoms between sites or sharing one: 1 O; atoms that are shifted, but keep their neighbours: 1 O)", "farthest_move_of_the_struck_atom_Å": 3.23, "most_kinetic_energy_of_another_atom_eV": 6.7, "stored_energy_eV": 8.46, "fs": 309, "steps": 112, "drift_in_energy_as_percent_of_the_kick": 2.3}], "course_of_the_weakest_damaging_kick_in_r²SCAN": {"kick_eV": 20.6, "columns": ["fs", "the struck atom's distance from its site, Å", "its kinetic energy, eV", "the cell's potential energy, eV"], "rows": [[2.85, 0.43, 15.0, 5.43], [4.31, 0.6, 9.46, 9.87], [5.92, 0.74, 6.91, 9.3], [9.08, 0.94, 7.39, 5.97], [12.65, 1.16, 5.8, 8.68], [19.11, 1.51, 3.73, 11.33], [28.94, 1.97, 2.45, 13.64], [41.24, 2.37, 0.97, 16.08], [62.98, 2.72, 0.27, 16.31], [94.5, 2.69, 0.41, 14.53], [140.48, 2.83, 0.29, 13.63], [210.88, 3.16, 0.03, 13.27]], "highest_potential_energy": {"eV": 16.77, "as_percent_of_the_kick": 81, "fs": 75.1, "the_struck_atom's_distance_from_its_site_Å": 2.84}, "most_kinetic_energy_of_another_atom": {"element": "Si", "eV": 6.73, "fs": 9.1}, "closest_approaches_Å": {"N–N": 2.58, "N–O": 1.89, "N–Si": 1.49, "O–O": 1.9, "O–Si": 1.2, "Si–Si": 2.46}, "error_of_the_PAW_files_for_two_free_atoms_that_close_as_percent_of_the_kick": {"N–Si": 0.1, "O–Si": 0.0}}, "what_it_leaves_in_r²SCAN": {"kick_eV": 20.6, "the_struck_atom_ends": "between sites, 2.9 Å from its start", "empty_sites": [{"element": "O", "from_the_struck_atom's_site_Å": 0.0}], "atoms_out_of_place": 2, "those_atoms": [{"atom": "the struck O (number 8)", "moved_Å": 2.94, "nearest_site": "O", "from_that_site_Å": 1.17, "from_the_nearest_empty_site_or_its_periodic_image_Å": 2.94, "neighbours_Å": [["Si", 1.71], ["Si", 1.71]]}, {"atom": "another O (number 9)", "moved_Å": 1.07, "nearest_site": "O", "from_that_site_Å": 1.07, "from_the_nearest_empty_site_or_its_periodic_image_Å": 4.91, "neighbours_Å": [["Si", 1.74], ["Si", 1.75]], "note": "It keeps the neighbours that it started with."}], "atoms_that_took_a_like_atom's_site": 0, "stored_energy_eV": 8.46, "stored_as_percent_of_the_kick": 41}, "energies_by_method": {"about": "Single points in VASP, without spin, on the r²SCAN structures from the kick of 20.6 eV, each less the perfect cell's energy in the same method. They show how far the methods agree on the energies behind the threshold, and aren't thresholds themselves.", "potential_energy_of_its_highest_frame": {"r²SCAN": {"eV": 16.77}, "PBEsol": {"eV": 15.17, "percent_over_r²SCAN": -9.5}, "RPBE": {"eV": 15.22, "percent_over_r²SCAN": -9.3}, "HSE06": {"eV": 17.15, "percent_over_r²SCAN": 2.3}, "with_other_settings": {"r²SCAN on four k-points": {"eV": 16.76, "percent_over_r²SCAN": 0.0}}, "the_methods_agree_on_its_sign": true}, "energy_stored_in_the_relaxed_damage": {"r²SCAN": {"eV": 8.46}, "PBEsol": {"eV": 7.79, "percent_over_r²SCAN": -7.9}, "RPBE": {"eV": 7.99, "percent_over_r²SCAN": -5.6}, "HSE06": {"eV": 8.52, "percent_over_r²SCAN": 0.8}, "with_other_settings": {"r²SCAN on four k-points": {"eV": 8.46, "percent_over_r²SCAN": 0.0}}, "the_methods_agree_on_its_sign": true}, "spin": "In r²SCAN, a start from parallel moments on the atoms around the damage finds no lower state with spin."}, "projectiles_from_r²SCAN's_threshold_for_any_damage": {"about": "The least energy with which each could hand a free atom of this element 19.7 eV, in one head-on collision. These aren't a real ion's thresholds: it loses energy on its way in and pushes on several atoms at once, but in a compound can hand on more by way of another element's atom.", "ions_eV": {"H": 88.3, "He": 30.8, "B": 20.5, "F": 19.8, "Ar": 24.1, "As": 34.0, "Xe": 50.9}, "electron_keV": 128.0}, "structures": {"about": "Lengths are in Å, positions are Cartesian, and atoms are counted from 0.", "primitive_cell": {"symbols": ["Si", "Si", "Si", "Si", "N", "N", "N", "N", "O", "O"], "cell": [[4.4412, -2.7465, 0.0], [4.4412, 2.7465, 0.0], [0.0, 0.0, 4.8528]], "positions": [[1.5688, -0.8306, 0.0012], [7.3137, 0.8306, 2.4276], [7.3137, -0.8306, 0.0012], [1.5688, 0.8306, 2.4276], [1.9322, -0.6825, 1.6759], [6.9502, 0.6825, 4.1023], [6.9502, -0.6825, 1.6759], [1.9322, 0.6825, 4.1023], [4.4412, 1.5741, 4.5989], [4.4412, -1.5741, 2.1725]]}, "struck_atom_of_the_primitive_cell": 8, "supercell_in_primitive_vectors": [[2, 0, 2], [-2, -1, 1], [2, -2, -2]], "struck_atom_of_the_supercell": {"number": 8, "starts_at": [-4.442, 1.572, 9.448]}, "supercell_after_the_kick_of_20.6_eV": {"symbols": ["Si", "Si", "Si", "Si", "N", "N", "N", "N", "O", "O", "Si", "Si", "Si", "Si", "N", "N", "N", "N", "O", "O", "Si", "Si", "Si", "Si", "N", "N", "N", "N", "O", "O", "Si", "Si", "Si", "Si", "N", "N", "N", "N", "O", "O", "Si", "Si", "Si", "Si", "N", "N", "N", "N", "O", "O", "Si", "Si", "Si", "Si", "N", "N", "N", "N", "O", "O", "Si", "Si", "Si", "Si", "N", "N", "N", "N", "O", "O", "Si", "Si", "Si", "Si", "N", "N", "N", "N", "O", "O", "Si", "Si", "Si", "Si", "N", "N", "N", "N", "O", "O", "Si", "Si", "Si", "Si", "N", "N", "N", "N", "O", "O", "Si", "Si", "Si", "Si", "N", "N", "N", "N", "O", "O", "Si", "Si", "Si", "Si", "N", "N", "N", "N", "O", "O", "Si", "Si", "Si", "Si", "N", "N", "N", "N", "O", "O", "Si", "Si", "Si", "Si", "N", "N", "N", "N", "O", "O", "Si", "Si", "Si", "Si", "N", "N", "N", "N", "O", "O", "Si", "Si", "Si", "Si", "N", "N", "N", "N", "O", "O", "Si", "Si", "Si", "Si", "N", "N", "N", "N", "O", "O", "Si", "Si", "Si", "Si", "N", "N", "N", "N", "O", "O", "Si", "Si", "Si", "Si", "N", "N", "N", "N", "O", "O", "Si", "Si", "Si", "Si", "N", "N", "N", "N", "O", "O"], "cell": [[8.8825, -5.4931, 9.7056], [-13.3237, 2.7465, 4.8528], [0.0, -10.9861, -9.7056]], "positions": [[-7.29, -0.86, 4.85], [-1.59, 0.78, 7.21], [-1.62, -0.86, 4.86], [-7.31, 0.79, 7.21], [-6.89, -0.68, 6.5], [-1.91, 0.64, 8.93], [-2.02, -0.69, 6.5], [-6.98, 0.64, 8.93], [-4.45, -1.02, 8.06], [-4.45, -1.96, 6.03], [-7.34, -6.23, 0.03], [-1.58, -4.63, 2.47], [-1.54, -6.24, 0.02], [-7.29, -4.63, 2.47], [-6.92, -6.15, 1.68], [-1.93, -4.79, 4.13], [-1.94, -6.16, 1.68], [-6.94, -4.78, 4.13], [-4.44, -4.06, 4.45], [-4.43, -7.17, 2.12], [-2.88, -3.56, -0.01], [2.86, -1.92, 2.43], [2.89, -3.58, 0.0], [-2.88, -1.92, 2.42], [-2.52, -3.43, 1.66], [2.48, -2.06, 4.1], [2.51, -3.43, 1.68], [-2.49, -2.1, 4.07], [-0.03, -1.15, 4.63], [-0.01, -4.32, 2.16], [-2.95, -3.56, 4.9], [2.85, -1.93, 7.28], [2.83, -3.57, 4.86], [-3.19, -1.82, 7.23], [-2.56, -3.43, 6.57], [2.52, -2.06, 8.96], [2.47, -3.43, 6.53], [-2.4, -2.14, 8.9], [0.03, -1.13, 9.46], [-0.02, -4.31, 7.04], [-2.87, -3.58, 9.68], [2.88, -1.92, 12.13], [2.87, -3.58, 9.71], [-2.88, -1.94, 12.13], [-2.53, -3.45, 11.38], [2.51, -2.06, 13.81], [2.52, -3.43, 11.38], [-2.51, -2.07, 13.81], [0.0, -1.17, 14.3], [0.0, -4.3, 11.88], [1.57, -0.84, 0.0], [7.3, 0.83, 2.41], [7.31, -0.84, -0.01], [1.56, 0.82, 2.43], [1.93, -0.69, 1.67], [6.89, 0.71, 4.1], [6.95, -0.68, 1.67], [1.93, 0.68, 4.11], [4.44, 1.58, 4.63], [4.44, -1.57, 2.2], [-2.88, -9.08, -4.87], [2.88, -7.41, -2.42], [2.85, -9.07, -4.84], [-2.86, -7.41, -2.45], [-2.51, -8.92, -3.18], [2.52, -7.55, -0.75], [2.49, -8.92, -3.17], [-2.45, -7.54, -0.75], [0.0, -6.68, -0.25], [-0.02, -9.83, -2.67], [-2.32, -8.99, 0.04], [2.89, -7.4, 2.43], [2.9, -9.06, 0.0], [-2.86, -7.39, 2.44], [-2.42, -8.93, 1.69], [2.51, -7.55, 4.11], [2.53, -8.92, 1.68], [-2.51, -7.55, 4.1], [-0.01, -6.69, 4.58], [0.02, -9.83, 2.17], [-2.88, -9.07, 4.86], [2.88, -7.39, 7.27], [2.88, -9.06, 4.85], [-2.87, -7.4, 7.28], [-2.52, -8.93, 6.53], [2.53, -7.54, 8.95], [2.52, -8.91, 6.53], [-2.51, -7.57, 8.96], [0.0, -6.7, 9.43], [0.0, -9.82, 7.02], [1.57, -6.33, -4.85], [7.32, -4.66, -2.43], [7.32, -6.3, -4.86], [1.58, -4.66, -2.42], [1.93, -6.18, -3.17], [6.93, -4.84, -0.78], [6.95, -6.17, -3.19], [1.93, -4.81, -0.74], [4.45, -3.92, -0.25], [4.45, -7.09, -2.69], [1.59, -6.32, 0.01], [7.61, -4.56, 2.38], [7.4, -6.29, 0.06], [1.56, -4.66, 2.43], [1.93, -6.18, 1.68], [6.83, -4.88, 4.05], [6.99, -6.17, 1.71], [1.91, -4.81, 4.1], [4.4, -3.87, 4.63], [4.45, -7.04, 2.19], [1.55, -6.33, 4.85], [7.33, -4.68, 7.27], [7.3, -6.32, 4.82], [1.54, -4.66, 7.29], [1.92, -6.17, 6.53], [6.96, -4.81, 8.95], [6.97, -6.19, 6.52], [1.92, -4.81, 8.96], [4.44, -3.93, 9.44], [4.45, -7.05, 7.01], [1.56, -6.32, 9.71], [7.31, -4.67, 12.13], [7.31, -6.33, 9.7], [1.56, -4.66, 12.13], [1.92, -6.17, 11.38], [6.94, -4.82, 13.8], [6.95, -6.18, 11.37], [1.93, -4.81, 13.8], [4.43, -3.91, 14.3], [4.44, -7.06, 11.85], [5.99, -3.67, 4.84], [11.8, -1.99, 7.32], [11.76, -3.68, 4.83], [5.97, -1.98, 7.31], [6.37, -3.45, 6.52], [11.39, -2.08, 8.97], [11.42, -3.46, 6.52], [6.37, -2.07, 8.97], [8.88, -1.18, 9.42], [8.89, -4.29, 7.04], [1.54, -11.81, -4.84], [7.32, -10.13, -2.41], [6.76, -11.73, -4.82], [1.56, -10.16, -2.42], [1.93, -11.66, -3.17], [6.96, -10.3, -0.75], [6.87, -11.67, -3.17], [1.94, -10.29, -0.75], [4.46, -9.42, -0.28], [4.43, -12.59, -2.7], [1.6, -11.8, 0.01], [7.31, -10.15, 2.43], [7.32, -11.81, 0.01], [1.6, -10.15, 2.43], [1.96, -11.67, 1.68], [6.96, -10.32, 4.1], [6.96, -11.67, 1.68], [1.93, -10.3, 4.11], [4.44, -9.45, 4.59], [4.45, -12.55, 2.18], [1.57, -11.81, 4.84], [7.32, -10.14, 7.26], [7.32, -11.83, 4.84], [1.57, -10.14, 7.27], [1.94, -11.66, 6.52], [6.96, -10.28, 8.94], [6.95, -11.67, 6.53], [1.93, -10.27, 8.94], [4.44, -9.43, 9.42], [4.44, -12.56, 7.14], [6.02, -9.04, 0.01], [11.72, -7.38, 2.43], [11.75, -9.05, 0.01], [6.03, -7.37, 2.43], [6.36, -8.92, 1.69], [11.38, -7.59, 4.11], [11.4, -8.93, 1.69], [6.37, -7.58, 4.11], [8.88, -6.65, 4.57], [8.88, -9.81, 2.18], [6.01, -9.08, 4.84], [11.75, -7.41, 7.27], [11.76, -9.08, 4.85], [6.02, -7.4, 7.26], [6.36, -8.93, 6.53], [11.4, -7.56, 8.95], [11.42, -8.94, 6.53], [6.36, -7.55, 8.94], [8.88, -6.68, 9.44], [8.89, -9.81, 7.03], [6.01, -14.58, 0.01], [11.75, -12.9, 2.43], [11.75, -14.58, 0.01], [6.02, -12.91, 2.43], [6.37, -14.42, 1.68], [11.4, -13.05, 4.1], [11.39, -14.42, 1.68], [6.37, -13.06, 4.1], [8.89, -12.19, 4.6], [8.88, -15.3, 2.18]]}}, "run_times": ["r²SCAN relaxation of the crystal's own cell in VASP (10 atoms): 422 s on 16 vCPUs (Intel Xeon).", "r²SCAN relaxation in VASP (200 atoms): 617 s on 32 vCPUs (Intel Xeon).", "a leg of a r²SCAN trajectory in VASP, 10 runs (200 atoms): 597 to 3,711 s each on 32 vCPUs (AMD EPYC, Intel Xeon).", "r²SCAN relaxation after a trajectory, in VASP (200 atoms): 1,338 s on 32 vCPUs (Intel Xeon).", "single points in VASP (r²SCAN, PBEsol, RPBE), 3 runs (200 atoms): 265 to 432 s each on 32 vCPUs (AMD EPYC, Intel Xeon).", "single point in VASP (r²SCAN), 4 runs (200 atoms): 270 to 709 s each on 32 vCPUs (AMD EPYC, Intel Xeon).", "single points in VASP (r²SCAN, HSE06), 3 runs (200 atoms): 1,161 to 1,639 s each on 32 vCPUs (AMD EPYC, Intel Xeon).", "r²SCAN single point in VASP, with Bader's charges by critic2 (200 atoms): 233 s on 32 vCPUs (AMD EPYC)."]}